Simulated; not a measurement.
{"series": "on bare wurtzite ZnO(10-10): first MMe₃ dissociates at its bond to Me; and in this step the fragment gives Me to the face", "what_changes": "the central atom M", "about": "These values are gathered from the members' own records, and the series may have further members that aren't given here. A pair of members is compared in the methods that have both. The methods disagree on it if two put it in opposite orders, each by more than any stated margin, and it's otherwise too close to tell if one is within that margin. Signs are counted likewise. A percentage is null where the mean size is within the margin. Agreement between methods doesn't show that they're right.", "quantities": [{"quantity": "the barrier from the lowest earlier minimum on the surface to the saddle, in eV", "methods_and_checks": ["Plane-wave PAW DFT on slabs in the DFT code, with no zero-point terms. A learned potential proposed the structures, r²SCAN+rVV10 converged them, and any other method is a single point on those. This sort of step hasn't been checked against measurements. Where 17 of our saddles' energies from the gas were set against experiments, mostly for small molecules on silicon and metals, r²SCAN+rVV10 was off by 0.38 eV on average (70% of their mean size), and too low in 16. On the same structures the error was 0.30 eV (55%) in rev-vdW-DF2, 0.28 eV (51%) in RPBE. RPBE has no dispersion term, so can put a state that dispersion binds, as it does a large adsorbed molecule, far too high. The methods' agreement is therefore also counted without it."], "members": [{"member": "Al", "r²SCAN+rVV10": 0.59, "HSE06-D3(BJ)": 0.66, "rev-vdW-DF2": 0.36, "RPBE": 0.19, "ωB97M-V": 0.62}, {"member": "In", "r²SCAN+rVV10": 0.78, "HSE06-D3(BJ)": 0.87, "rev-vdW-DF2": 0.58, "RPBE": 0.36}], "agreement": {"margin": 0.03, "all methods but RPBE": {"on_each_member's_sign": {"agree": 2, "disagree": 0}, "on_each_pair's_order": {"agree": 1, "disagree": 0}}, "all methods": {"on_each_member's_sign": {"agree": 2, "disagree": 0}, "on_each_pair's_order": {"agree": 1, "disagree": 0}}, "HSE06-D3(BJ) against r²SCAN+rVV10": {"on_each_member's_sign": {"agree": 2, "disagree": 0}, "on_each_pair's_order": {"agree": 1, "disagree": 0}, "mean_difference": 0.08, "mean_absolute_difference_as_percent_of_the_mean_size": 11.7, "mean_absolute_difference_in_changes_between_members_as_percent_of_their_mean_size": 10.5}, "rev-vdW-DF2 against r²SCAN+rVV10": {"on_each_member's_sign": {"agree": 2, "disagree": 0}, "on_each_pair's_order": {"agree": 1, "disagree": 0}, "mean_difference": -0.215, "mean_absolute_difference_as_percent_of_the_mean_size": 31.4, "mean_absolute_difference_in_changes_between_members_as_percent_of_their_mean_size": 15.8}, "RPBE against r²SCAN+rVV10": {"on_each_member's_sign": {"agree": 2, "disagree": 0}, "on_each_pair's_order": {"agree": 1, "disagree": 0}, "mean_difference": -0.41, "mean_absolute_difference_as_percent_of_the_mean_size": 59.9, "mean_absolute_difference_in_changes_between_members_as_percent_of_their_mean_size": 10.5}}}, {"quantity": "the largest rise on the whole way from the reactants to the products, any desorption included, in eV", "methods_and_checks": ["Plane-wave PAW DFT on slabs in the DFT code, with no zero-point terms. A learned potential proposed the structures, r²SCAN+rVV10 converged them, and any other method is a single point on those. This sort of step hasn't been checked against measurements. Where 17 of our saddles' energies from the gas were set against experiments, mostly for small molecules on silicon and metals, r²SCAN+rVV10 was off by 0.38 eV on average (70% of their mean size), and too low in 16. On the same structures the error was 0.30 eV (55%) in rev-vdW-DF2, 0.28 eV (51%) in RPBE. RPBE has no dispersion term, so can put a state that dispersion binds, as it does a large adsorbed molecule, far too high. The methods' agreement is therefore also counted without it."], "members": [{"member": "Al", "r²SCAN+rVV10": 0.59, "HSE06-D3(BJ)": 0.66, "rev-vdW-DF2": 0.36, "RPBE": 0.19, "ωB97M-V": 0.62}, {"member": "In", "r²SCAN+rVV10": 0.78, "HSE06-D3(BJ)": 0.87, "rev-vdW-DF2": 0.58, "RPBE": 0.36}], "agreement": {"margin": 0.03, "all methods but RPBE": {"on_each_member's_sign": {"agree": 2, "disagree": 0}, "on_each_pair's_order": {"agree": 1, "disagree": 0}}, "all methods": {"on_each_member's_sign": {"agree": 2, "disagree": 0}, "on_each_pair's_order": {"agree": 1, "disagree": 0}}, "HSE06-D3(BJ) against r²SCAN+rVV10": {"on_each_member's_sign": {"agree": 2, "disagree": 0}, "on_each_pair's_order": {"agree": 1, "disagree": 0}, "mean_difference": 0.08, "mean_absolute_difference_as_percent_of_the_mean_size": 11.7, "mean_absolute_difference_in_changes_between_members_as_percent_of_their_mean_size": 10.5}, "rev-vdW-DF2 against r²SCAN+rVV10": {"on_each_member's_sign": {"agree": 2, "disagree": 0}, "on_each_pair's_order": {"agree": 1, "disagree": 0}, "mean_difference": -0.215, "mean_absolute_difference_as_percent_of_the_mean_size": 31.4, "mean_absolute_difference_in_changes_between_members_as_percent_of_their_mean_size": 15.8}, "RPBE against r²SCAN+rVV10": {"on_each_member's_sign": {"agree": 2, "disagree": 0}, "on_each_pair's_order": {"agree": 1, "disagree": 0}, "mean_difference": -0.41, "mean_absolute_difference_as_percent_of_the_mean_size": 59.9, "mean_absolute_difference_in_changes_between_members_as_percent_of_their_mean_size": 10.5}}}, {"quantity": "the reaction energy, in eV", "methods_and_checks": ["Plane-wave PAW DFT on slabs in the DFT code, with no zero-point terms. A learned potential proposed the structures, r²SCAN+rVV10 converged them, and any other method is a single point on those. This sort of step hasn't been checked against measurements. Where 17 of our saddles' energies from the gas were set against experiments, mostly for small molecules on silicon and metals, r²SCAN+rVV10 was off by 0.38 eV on average (70% of their mean size), and too low in 16. On the same structures the error was 0.30 eV (55%) in rev-vdW-DF2, 0.28 eV (51%) in RPBE. RPBE has no dispersion term, so can put a state that dispersion binds, as it does a large adsorbed molecule, far too high. The methods' agreement is therefore also counted without it."], "members": [{"member": "Al", "r²SCAN+rVV10": -0.08, "HSE06-D3(BJ)": -0.06, "rev-vdW-DF2": -0.09, "RPBE": -0.15, "ωB97M-V": -0.01}, {"member": "In", "note": "In RPBE another of its products lies lower.", "r²SCAN+rVV10": 0.71, "HSE06-D3(BJ)": 0.79, "rev-vdW-DF2": 0.59, "RPBE": 0.4}], "agreement": {"margin": 0.03, "all methods but RPBE": {"on_each_member's_sign": {"agree": 1, "disagree": 0, "too_close_to_tell": 1}, "on_each_pair's_order": {"agree": 1, "disagree": 0}}, "all methods": {"on_each_member's_sign": {"agree": 1, "disagree": 0, "too_close_to_tell": 1}, "on_each_pair's_order": {"agree": 1, "disagree": 0}}, "HSE06-D3(BJ) against r²SCAN+rVV10": {"on_each_member's_sign": {"agree": 2, "disagree": 0}, "on_each_pair's_order": {"agree": 1, "disagree": 0}, "mean_difference": 0.05, "mean_absolute_difference_as_percent_of_the_mean_size": 12.7, "mean_absolute_difference_in_changes_between_members_as_percent_of_their_mean_size": 7.6}, "rev-vdW-DF2 against r²SCAN+rVV10": {"on_each_member's_sign": {"agree": 2, "disagree": 0}, "on_each_pair's_order": {"agree": 1, "disagree": 0}, "mean_difference": -0.065, "mean_absolute_difference_as_percent_of_the_mean_size": 16.5, "mean_absolute_difference_in_changes_between_members_as_percent_of_their_mean_size": 13.9}, "RPBE against r²SCAN+rVV10": {"on_each_member's_sign": {"agree": 2, "disagree": 0}, "on_each_pair's_order": {"agree": 1, "disagree": 0}, "mean_difference": -0.19, "mean_absolute_difference_as_percent_of_the_mean_size": 48.1, "mean_absolute_difference_in_changes_between_members_as_percent_of_their_mean_size": 30.4}}}]}